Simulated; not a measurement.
{"formula": "NbMnIr2", "space_group": "P4/mmm", "property": "magnetocrystalline anisotropy and orbital moments", "method": {"name": "r²SCAN with spin–orbit coupling, in the projected form, by second variation, summed by tetrahedra", "program": "dft", "known_error": "On 20 ferromagnetic metals in our tests, given their measured structures and orders, it had the measured easy direction for 16 and the anisotropy constant within a factor of two for 10, but another order can reverse its sign. r²SCAN has no unique form for spins that can tilt. On 60 random magnets with small cells, in the DFT code but with smearing, older PAW data and coarser k-meshes, the spin–orbit part in its multicollinear form, which we trust less, differed from the projected form's by a median of 21%, and had the other sign for 6. In the projected form, second variation came within 10% of self-consistent runs for 56 of the 58 of those that had both."}, "notes": ["With so heavy an element, second variation can be a third off a self-consistent result.", "The anisotropy is for 0 K, and includes the dipolar energy. We haven't tested the orbital moments against measurements.", "The remaining notes are on the crystal's structure and ground state.", "r²SCAN can give a metal moments that are too large, or that the real one lacks, and can choose the wrong order."], "values": {"anisotropy_constant_MJ_per_m3": 6.49, "anisotropy_energy_meV_per_magnetic_atom": 2.4, "easy_axis": "c", "direction_is_clear_of_the_k_point_error": true, "orbital_moments_μB": {"spins along c": {"Mn": 0.062}, "spins along a": {"Mn": 0.047}}}, "structure": {"cell": {"a": 4.015, "c": 3.671}, "sites": [["Nb", "1a", 0, 0, 0], ["Mn", "1c", 0.5, 0.5, 0], ["Ir", "2e", 0, 0.5, 0.5]], "relaxed_in": "r²SCAN", "starting_structure": "a calculated one from the Alexandria database"}, "ground_state": {"method": "r²SCAN", "program": "dft", "energy_above_hull_meV_per_atom": 15, "magnetic_order": "antiferromagnetic"}, "notes_on_the_results": {"notes": ["In the calculated order, spins are parallel out to 3.67 Å, and opposed in all of the Mn–Mn pairs at 4.02 Å and in all at 5.44 Å. The real crystal's pattern can be another.", "Spin–orbit coupling is added to the collinear state by second variation. In r²SCAN the spin moments within atomic spheres are Mn ±3.44 μB.", "The easy axis is c. Spins at right angles to it, along a, cost 2.40 meV per magnetic atom more, so K = 6.49 MJ/m³, to within about 0.31 from the k-points and how they are summed.", "In meV per magnetic atom, the energy along a less that along c is made of +2.29 from spin–orbit coupling in second variation with smearing, +0.06 from removing the smearing and +0.05 from the dipolar fields between the atoms (without a sample's shape). Half the change in each element's spin–orbit energy is Nb −0.22, Mn −0.41, Ir +2.74. That splits what two elements cause together equally between them, and would add up to the first part if second order were exact.", "Orbital moments are means over a site's atoms, projected on orthogonalised (Löwdin) atomic orbitals, in second variation, and positive where parallel to the atom's spin.", "The dipolar part is summed over the spin density of the run without spin–orbit coupling. It leaves out each atom's field on itself, taking an atom to be all the points that lie nearest to it.", "In its projected form, r²SCAN sees the spin density only along the direction that is being tested, so a tilt of the spins away from that direction has no exchange field.", "The finest k-mesh has 3,456 points. The directions' energies are summed on it by tetrahedra, which have no smearing but converge more slowly with the k-mesh. The density, the spin and orbital moments and the elements' shares have a Gaussian smearing of 0.1 eV. The PAW data and the cutoff, of 627 eV, are the defaults of the DFT code."]}, "run_times": {"this_property": ["r²SCAN single point (8 atoms, 432 k-points, spin-polarised): 72 s on 4 vCPUs (Intel Xeon).", "NumPy and SciPy, dipolar sum over the spin density: 7 s on 4 vCPUs (Intel Xeon).", "r²SCAN single point with force-theorem magnetic anisotropy, continued from the converged state (8 atoms, 432 k-points, 3,456-point k-mesh for the non-self-consistent bands, spin-polarised): 3.8 min on 4 vCPUs (Intel Xeon).", "Together these used 20 vCPU-minutes."]}}